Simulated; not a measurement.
{"formula": "In2SnSiP4", "space_group": "Fmm2", "property": "plasma frequency and Fermi velocity", "method": {"name": "r²SCAN", "program": "The DFT code and BoltzTraP2 26.3.1", "known_error": "In our tests on 28 metals, its plasma frequencies missed the measured ones by 13% in the median and were mostly too high, most of all in the magnets Fe and FeSn, at 1.7 and 2.6 times the measured."}, "notes": ["BoltzTraP2 interpolated the bands from 512 irreducible k-points. The sums over the Fermi surface are at 300 K, without spin–orbit coupling. The plasma frequency is Drude's, unscreened. All electrons are taken to have one mean free path λ, which isn't calculated. Correlations that make electrons heavier are left out.", "The remaining notes are on the crystal's structure and ground state.", "r²SCAN puts grey tin, the reference for Sn, about 0.1 eV per atom too far below white tin, the metal (against the real difference in Mehl et al., arXiv:2010.07168). So a metal's formation energy can be about 0.1 eV too high for each Sn atom, as our fit to measured intermetallics also finds, with a wide scatter. That changes its energy above the hull only where elemental Sn is a competing phase."], "structure": {"cell": {"a": 7.912, "b": 9.276, "c": 10.29}, "sites": [["In", "8b", 0.25, 0.25, 0], ["Sn", "4a", 0, 0, 0.2132], ["Si", "4a", 0, 0, 0.7509], ["P", "8c", 0, 0.2145, 0.6532], ["P", "8d", 0.235, 0, 0.8783]], "relaxed_in": "r²SCAN", "starting_structure": "a calculated one from the Alexandria database"}, "values": {"plasma_frequency_eV": 1.55, "rms_fermi_velocity_1e5_m_per_s": 6.03, "resistivity_times_mean_free_path_1e-16_ohm_m2": 128, "lowest_plasma_frequency_eV": 0.99, "highest_plasma_frequency_eV": 2.16, "resistivity_times_mean_free_path_along_best_axis_1e-16_ohm_m2": 71.6, "resistivity_times_mean_free_path_along_worst_axis_1e-16_ohm_m2": 265}, "ground_state": {"method": "r²SCAN", "program": "dft", "energy_above_hull_meV_per_atom": 93, "magnetic_order": "none"}, "notes_on_the_results": {"notes": ["The plasma frequency is 2.16 eV along b, 1.26 along c and 0.99 along a, with a root mean square of 1.55. On their own k-mesh, these sums have 0.060 states per eV and atom at the Fermi level.", "The resistivity times λ is 71.6 × 10⁻¹⁶ Ω m² along b, 175 along c and 265 along a, with a harmonic mean of 128."]}, "run_times": {"this_property": ["r²SCAN single point with band energies (8 atoms, 288 k-points, bands at 86 k-points): 25 s on 4 vCPUs (AMD EPYC).", "r²SCAN single point with band energies, 4 runs (8 atoms, 288 k-points): from 12 s (bands at 216 k-points) to 18 s (bands at 512 k-points) on 16 vCPUs (AMD EPYC), summing to 56 s.", "BoltzTraP2, band interpolation and Boltzmann transport, 3 runs (8 atoms, 3 bands): from 3 s (86 irreducible k-points) to 5 s (512 irreducible k-points) on 4 vCPUs (AMD EPYC), summing to 11 s.", "Together these used 17 vCPU-minutes."]}}